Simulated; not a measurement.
{"material": "amorphous SiO₂/largely crystalline HfO₂ with an oxide layer of 75% P and 25% Nd", "family": "dipole layers between amorphous silica and largely crystalline hafnia", "design": {"dopant": "P", "codopant": "Nd", "share": 25}, "added_cations_1e14_per_cm2": {"Nd": 1.81, "P": 5.44}, "method": "Learned potentials made this structure. NEP89 quenched the two films, and PET-MAD relaxed them, and then, with every mass set to 25 u, melted the middle of the stack at 5000 K, held it at 3200 K for 4.5 ps, cooled it to 1400 K in 9 ps and then to 100 K, and relaxed it. r²SCAN in our DFT code at 500 eV (PAW, Γ point, dipole correction) then relaxed it for up to 12 steps, towards 0.12 eV/Å. Atoms tagged 0 stayed where the potentials put them, and those tagged 2 moved as one body. The undoped stacks' and crystalline oxides' values were calculated beforehand in our DFT code, with the same PAW files. A threshold shift is the vacuum step of a blank, which is the same stack with a layer of HfO₂, less this stack's. The learned potential is poor for open 4f shells, so it melted La in place of Nd, and only the DFT relaxation tells the two apart. There Nd is trivalent, with its 4f electrons held in the core, so their levels are left out of the gap. In trials with P alone, no chain of bonds joined the silica to the hafnia in 3 of 16 cells. The shift of such a cell is that of two separate faces with the oxide between them, and not of a bonded gate stack.", "check_against_measurements": "This method missed its check: for six elements, differences between mean shifts were 0.32 V off, where 0.25 was allowed and predicting no change gives 0.44. That supports a large change's direction, and not its size. The other quantities are unchecked. No measured shift was compared for Nd. No measured shift was compared for P.", "limits": "There is no silicon channel, gate metal or fixed charge, and the layer was put at the interface by hand. The potentials have no explicit long-range electrostatics. PET-MAD's energies favour large dipoles more than r²SCAN's do, so it probably exaggerates differences between layers. The slab's free faces can set its gap. The melt's height is fixed by an assumed volume for each oxide, which the added thickness mostly repeats.", "note": "This is one small glass. Its step scatters from glass to glass by 0.6 to 1.2 V, depending on the layer, so only the mean of many is a prediction. A state's shares are as our DFT code divides it among the atoms, and another division would give other shares.", "caution": "Some of these results are doubtful; see the notes after them.", "zero_of_the_shifts": "The blank only adds HfO₂ to HfO₂, which should shift nothing, yet its vacuum step lies 0.26 ± 0.05 V from that of the stack with no layer, for an unknown cause. So the zero of these shifts is unsure by about that much, and those from the blank were mostly more negative than the measured ones.", "threshold_shift_of_all_cells_V": {"mean": -0.706, "standard_error": 0.099, "cells": 126, "mean_from_the_stack_with_no_layer": -0.432}, "r2SCAN": {"vacuum_step_hafnia_less_silica_eV": -0.018, "slab_gap_eV": 4.186, "highest_filled_state_shares": {"O": 0.95, "Si": 0.0, "Hf": 0.05, "P": 0.0, "Nd": 0.0}, "lowest_empty_state_shares": {"O": 0.42, "Si": 0.03, "Hf": 0.18, "P": 0.02, "Nd": 0.35}, "threshold_shift_V": -1.272, "largest_force_left_eV_per_angstrom": 0.08, "dopants": {"Nd": {"effective_coordination_number": 5.58, "oxygen_bond_angstrom": 2.422, "share_of_its_oxygens_on_Si": 0.0, "share_of_its_oxygens_on_Hf": 0.77}, "P": {"effective_coordination_number": 3.91, "oxygen_bond_angstrom": 1.538, "share_of_its_oxygens_on_Si": 0.42, "share_of_its_oxygens_on_Hf": 0.38}}, "Si_O_Si_bridges": 40, "oxygens_on_one_Si": 16, "O_O_bonds": 0}, "structure_from_the_learned_potentials": {"cell_angstrom": [10.5, 10.5, 30.0], "elements": "O O O Si O Si Si Si Si O O O Si O O Si O O Si O Si O O Si O Si O Si O Si O O O O O Si O O Si O Si O O O O O O Si O O O O O O O Si O Si Si Si Si O Si O O O O O Si O O O O Hf O Hf Hf O O O O O O O O O Hf Hf O O O Hf O Hf O O O O Hf O Hf O O O Hf O Hf Hf O O O O Hf Hf Hf O Hf Hf O Hf O O O Hf Hf Hf O O O Hf O Hf O O O O O O O O Hf O O O O O O P P O O O O O Nd O Nd O P O O O P O P O O P O O", "tags": "10100111100101111100001100001000111111010101001000010001111010110101010022122122122221112121112222212211211121221221111211112212122111212111122211111111111111111111111111", "positions_angstrom": [[1.322, 8.098, 10.46], [8.64, 5.703, 7.565], [2.463, 9.867, 9.118], [5.654, 4.928, 6.755], [6.681, 10.021, 8.865], [6.096, 1.006, 9.154], [1.322, 2.846, 13.951], [5.058, 4.433, 12.611], [1.69, 4.868, 9.272], [6.353, 4.644, 8.202], [8.553, 8.902, 7.447], [1.103, 2.375, 12.407], [1.719, 0.686, 8.546], [9.427, 9.658, 14.099], [9.326, 4.202, 12.296], [8.304, 7.835, 11.544], [4.884, 1.06, 10.216], [0.669, 10.303, 11.556], [2.967, 1.622, 5.977], [2.766, 3.223, 5.666], [8.082, 9.222, 8.944], [2.188, 3.916, 8.035], [7.993, 7.958, 9.963], [1.57, 1.19, 11.432], [8.873, 7.211, 5.418], [7.969, 4.474, 8.412], [9.904, 9.843, 5.406], [2.728, 4.519, 6.62], [9.683, 2.2, 10.627], [0.227, 0.651, 5.947], [0.451, 7.987, 6.787], [4.494, 1.259, 5.484], [4.383, 3.198, 11.758], [9.028, 10.278, 9.798], [8.572, 4.491, 9.883], [2.616, 8.324, 9.431], [1.527, 1.593, 9.86], [7.979, 6.434, 12.153], [8.563, 2.838, 6.024], [3.053, 0.814, 11.899], [8.208, 5.837, 5.994], [7.273, 1.738, 10.015], [2.876, 1.287, 7.571], [7.534, 8.948, 12.489], [8.455, 3.114, 7.638], [5.592, 3.574, 5.89], [1.208, 4.521, 14.011], [9.53, 8.482, 6.233], [0.432, 0.506, 7.563], [6.58, 5.996, 5.947], [1.726, 0.815, 5.285], [4.517, 10.398, 15.271], [4.114, 5.325, 6.881], [0.811, 6.047, 8.574], [7.326, 1.817, 5.609], [8.048, 5.002, 12.919], [5.379, 1.111, 12.954], [4.465, 1.576, 11.706], [5.634, 0.772, 14.519], [1.43, 6.865, 7.322], [8.576, 1.064, 10.688], [1.761, 5.754, 6.171], [9.72, 3.806, 10.8], [0.717, 4.25, 10.374], [8.563, 4.352, 5.338], [5.577, 6.192, 9.846], [5.712, 1.647, 7.722], [3.792, 7.802, 10.43], [5.797, 2.002, 6.152], [9.877, 8.168, 11.81], [2.737, 7.598, 7.952], [9.898, 2.016, 5.643], [8.124, 2.969, 22.902], [9.598, 9.968, 24.286], [3.642, 6.354, 19.633], [9.599, 2.968, 24.286], [1.76, 8.218, 23.183], [6.919, 7.93, 20.855], [0.393, 4.716, 24.654], [2.873, 6.468, 22.899], [2.388, 6.612, 14.925], [5.594, 6.47, 22.705], [8.452, 1.219, 24.715], [3.201, 4.718, 24.713], [8.122, 6.471, 22.903], [5.986, 0.256, 18.296], [6.096, 3.1, 20.572], [5.279, 6.677, 20.609], [0.393, 8.219, 24.657], [3.783, 2.159, 17.232], [5.593, 9.968, 22.705], [6.356, 9.966, 20.125], [1.785, 4.788, 21.052], [6.94, 1.816, 17.44], [0.347, 2.967, 22.698], [5.642, 1.218, 24.662], [2.876, 2.968, 22.898], [8.453, 8.22, 24.715], [4.347, 2.967, 24.289], [0.524, 10.106, 19.007], [7.011, 1.22, 23.19], [3.2, 1.219, 24.712], [4.402, 3.474, 19.865], [2.918, 0.164, 19.075], [7.012, 4.719, 23.189], [7.301, 2.682, 19.103], [8.199, 6.37, 19.788], [0.599, 6.299, 20.592], [0.344, 9.967, 22.7], [9.549, 5.125, 20.289], [0.345, 6.469, 22.7], [8.454, 4.721, 24.714], [10.071, 9.608, 20.736], [7.009, 8.22, 23.192], [1.762, 4.717, 23.183], [8.345, 10.135, 20.057], [4.052, 3.434, 15.708], [2.758, 8.136, 19.2], [8.389, 0.713, 12.304], [4.344, 9.968, 24.29], [4.617, 4.971, 17.125], [9.824, 3.694, 17.016], [1.183, 1.992, 18.565], [8.783, 5.258, 16.411], [1.761, 1.219, 23.183], [9.598, 6.469, 24.286], [6.421, 1.168, 21.13], [5.642, 4.718, 24.659], [2.891, 8.7, 17.257], [4.345, 6.467, 24.289], [5.597, 2.968, 22.705], [3.393, 0.208, 16.933], [8.8, 6.493, 17.954], [1.36, 6.69, 18.786], [3.2, 8.218, 24.711], [6.758, 5.011, 21.034], [0.393, 1.219, 24.654], [4.651, 8.604, 20.046], [1.578, 8.282, 20.965], [8.672, 1.096, 16.924], [10.448, 1.862, 16.737], [2.872, 9.969, 22.899], [8.121, 9.969, 22.902], [5.641, 8.218, 24.664], [1.542, 8.48, 13.027], [1.525, 0.312, 16.304], [6.213, 6.005, 18.785], [6.068, 5.453, 17.292], [1.529, 0.747, 19.411], [0.191, 6.074, 15.772], [6.977, 4.174, 17.095], [4.363, 5.831, 12.005], [2.789, 2.466, 14.494], [6.658, 6.432, 16.335], [1.152, 8.527, 15.467], [6.661, 4.299, 12.443], [2.615, 4.28, 18.882], [5.865, 2.082, 15.492], [1.512, 5.431, 15.26], [9.524, 7.752, 20.508], [3.042, 5.481, 9.964], [8.298, 5.122, 14.475], [0.792, 8.759, 11.775], [2.181, 4.469, 16.278], [4.296, 6.288, 10.512], [7.11, 0.007, 14.393], [4.719, 4.449, 14.155], [8.196, 10.074, 13.38], [0.145, 2.21, 14.816], [1.313, 0.962, 20.898]]}, "structure_after_r2SCAN": {"cell_angstrom": [10.5, 10.5, 30.0], "elements": "O O O Si O Si Si Si Si O O O Si O O Si O O Si O Si O O Si O Si O Si O Si O O O O O Si O O Si O Si O O O O O O Si O O O O O O O Si O Si Si Si Si O Si O O O O O Si O O O O Hf O Hf Hf O O O O O O O O O Hf Hf O O O Hf O Hf O O O O Hf O Hf O O O Hf O Hf Hf O O O O Hf Hf Hf O Hf Hf O Hf O O O Hf Hf Hf O O O Hf O Hf O O O O O O O O Hf O O O O O O P P O O O O O Nd O Nd O P O O O P O P O O P O O", "tags": "10100111100101111100001100001000111111010101001000010001111010110101010022122122122221112121112222212211211121221221111211112212122111212111122211111111111111111111111111", "positions_angstrom": [[1.257, 8.082, 10.401], [8.64, 5.703, 7.565], [2.447, 9.866, 9.121], [5.654, 4.928, 6.755], [6.681, 10.021, 8.865], [6.05, 0.979, 9.147], [1.136, 2.821, 13.844], [5.022, 4.341, 12.484], [1.682, 4.864, 9.268], [6.353, 4.644, 8.202], [8.553, 8.902, 7.447], [0.946, 2.338, 12.304], [1.719, 0.686, 8.546], [9.334, 9.6, 14.058], [9.285, 4.171, 12.26], [8.262, 7.778, 11.494], [4.775, 0.976, 10.126], [0.576, 10.262, 11.489], [2.967, 1.622, 5.977], [2.766, 3.223, 5.666], [8.082, 9.222, 8.944], [2.188, 3.916, 8.035], [7.994, 7.923, 9.909], [1.477, 1.15, 11.389], [8.873, 7.211, 5.418], [7.969, 4.474, 8.412], [9.904, 9.843, 5.406], [2.728, 4.519, 6.62], [9.611, 2.195, 10.543], [0.227, 0.651, 5.947], [0.451, 7.987, 6.787], [4.494, 1.259, 5.484], [4.313, 3.14, 11.609], [8.994, 10.281, 9.805], [8.576, 4.508, 9.87], [2.589, 8.323, 9.43], [1.475, 1.598, 9.831], [7.894, 6.385, 12.096], [8.563, 2.838, 6.024], [2.955, 0.771, 11.853], [8.208, 5.837, 5.994], [7.178, 1.719, 10.058], [2.876, 1.287, 7.571], [7.491, 8.93, 12.381], [8.455, 3.114, 7.638], [5.592, 3.574, 5.89], [1.033, 4.489, 13.867], [9.53, 8.482, 6.233], [0.432, 0.506, 7.563], [6.58, 5.996, 5.947], [1.726, 0.815, 5.285], [4.355, 10.282, 15.086], [4.114, 5.325, 6.881], [0.811, 6.047, 8.574], [7.326, 1.817, 5.609], [7.957, 4.929, 12.824], [5.312, 1.027, 12.811], [4.367, 1.517, 11.606], [5.491, 0.657, 14.378], [1.43, 6.865, 7.322], [8.512, 1.063, 10.688], [1.761, 5.754, 6.171], [9.71, 3.785, 10.776], [0.707, 4.236, 10.361], [8.563, 4.352, 5.338], [5.507, 6.315, 9.67], [5.712, 1.647, 7.722], [3.728, 7.812, 10.472], [5.797, 2.002, 6.152], [9.838, 8.085, 11.785], [2.737, 7.598, 7.952], [9.898, 2.016, 5.643], [7.72, 2.757, 22.625], [9.194, 9.756, 24.01], [3.304, 6.145, 19.409], [9.196, 2.756, 24.01], [1.356, 8.006, 22.906], [6.561, 7.764, 20.643], [-0.01, 4.504, 24.377], [2.47, 6.256, 22.622], [2.204, 6.544, 14.822], [5.19, 6.258, 22.428], [8.049, 1.008, 24.438], [2.797, 4.506, 24.436], [7.718, 6.259, 22.626], [5.612, 0.113, 18.011], [5.752, 2.894, 20.326], [4.945, 6.476, 20.351], [-0.011, 8.007, 24.38], [3.535, 2.041, 17.024], [5.189, 9.756, 22.429], [6.006, 9.765, 19.85], [1.415, 4.578, 20.747], [6.707, 1.659, 17.26], [-0.057, 2.756, 22.422], [5.238, 1.006, 24.385], [2.472, 2.756, 22.621], [8.049, 8.008, 24.438], [3.943, 2.755, 24.012], [0.176, 10.016, 18.675], [6.607, 1.008, 22.914], [2.796, 1.007, 24.435], [4.097, 3.242, 19.555], [2.606, 0.005, 18.882], [6.608, 4.507, 22.912], [7.045, 2.509, 18.911], [7.857, 6.228, 19.602], [0.255, 6.107, 20.313], [-0.06, 9.755, 22.423], [9.184, 4.954, 20.056], [-0.059, 6.257, 22.423], [8.05, 4.509, 24.437], [9.726, 9.464, 20.432], [6.605, 8.008, 22.915], [1.359, 4.505, 22.906], [7.99, 9.946, 19.74], [3.887, 3.329, 15.546], [2.436, 7.933, 18.952], [8.348, 0.706, 12.3], [3.94, 9.756, 24.013], [4.367, 4.861, 16.92], [9.637, 3.566, 16.912], [0.957, 1.893, 18.38], [8.603, 5.119, 16.31], [1.358, 1.007, 22.906], [9.194, 6.257, 24.009], [6.05, 0.95, 20.848], [5.238, 4.506, 24.382], [2.617, 8.571, 17.032], [3.941, 6.255, 24.012], [5.193, 2.756, 22.428], [3.246, 0.078, 16.783], [8.508, 6.402, 17.779], [1.048, 6.491, 18.505], [2.796, 8.006, 24.434], [6.385, 4.819, 20.763], [-0.011, 1.007, 24.377], [4.328, 8.398, 19.719], [1.234, 8.103, 20.667], [8.452, 0.977, 16.737], [10.236, 1.72, 16.577], [2.468, 9.757, 22.622], [7.718, 9.757, 22.626], [5.237, 8.006, 24.387], [1.493, 8.477, 12.969], [1.368, 0.216, 16.108], [5.922, 5.908, 18.548], [5.82, 5.354, 17.061], [1.214, 0.588, 19.166], [-0.019, 6.007, 15.627], [6.74, 4.071, 16.908], [4.44, 5.797, 11.9], [2.617, 2.429, 14.318], [6.373, 6.339, 16.101], [0.974, 8.462, 15.338], [6.618, 4.188, 12.276], [2.323, 4.143, 18.629], [5.681, 1.98, 15.329], [1.315, 5.376, 15.138], [9.197, 7.6, 20.281], [3.026, 5.49, 9.946], [8.114, 5.01, 14.382], [0.731, 8.724, 11.725], [1.956, 4.375, 16.133], [4.284, 6.316, 10.445], [6.986, -0.087, 14.307], [4.65, 4.332, 14.012], [8.115, 10.03, 13.328], [-0.052, 2.174, 14.681], [0.917, 0.733, 20.646]]}, "notes_on_the_results": {"known_limit": "Where our DFT code holds a lanthanide's 4f shell in the core, it uses pslibrary's PAW files with an added f projector. That projector was set by agreement with VASP, so a repeat in VASP isn't wholly independent. "}, "run_times": ["melt and quench of 2 cells with the learned potential PET-MAD, 64 runs (170 atoms): 2,519 to 5,143 s each on 4 vCPUs (AMD EPYC, Intel Xeon).", "r²SCAN relaxation in our DFT code, 127 runs (170 atoms): 147 to 1,183 s each on 16 vCPUs (AMD EPYC, Intel Xeon).", "HSE06 single point in our DFT code, 4 runs (170 atoms): 701 to 963 s each on 16 vCPUs (Intel Xeon).", "r²SCAN relaxation in our DFT code (170 atoms): 905 s on 16 vCPUs (Intel Xeon)."]}